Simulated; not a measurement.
{"formula": "C22H30N12NiO8", "space_group": "P-1", "property": "Bader charges", "method": {"name": "r²SCAN+rVV10, with Bader's analysis of the density", "program": "our DFT code", "known_error": "In our tests on over 100 crystals, our DFT code's and VASP's mean charges of an element differed by 0.01 e in the median, and by about 0.3 e at most, in perchlorates, where our DFT code's match a calculation with all the electrons."}, "notes": ["Sites are numbered by element in the order of the structure's list, and are given only where an element's atoms differ by 0.05 e or more.", "A Bader charge is not an oxidation state: in a salt it's usually smaller, and in an alloy it also counts how the atoms share the space.", "Our own script averages the atoms' charges, and gives any maximum of the density on a bond between two like atoms of a non-metal or metalloid to those atoms.", "The remaining notes are on the crystal's structure and ground state.", "Without a U, the gap in r²SCAN+rVV10 of a compound with moments on an open d shell can be several times too narrow.", "r²SCAN+rVV10 can choose the wrong magnetic order, or give one to a crystal that really has none."], "caution": "The crystal's structure or ground state is in some doubt; see the notes after the results.", "structure": {"cell": {"a": 8.365, "b": 8.449, "c": 11.211, "alpha": 83.13, "beta": 69.85, "gamma": 60.99}, "sites": [["Ni", "1a", 0, 0, 0], ["C", "2i", 0.1635, 0.6013, 0.9684], ["C", "2i", 0.1766, 0.7476, 0.4698], ["C", "2i", 0.1687, 0.3406, 0.6472], ["C", "2i", 0.233, 0.6806, 0.1266], ["C", "2i", 0.2518, 0.4198, 0.9933], ["C", "2i", 0.2833, 0.8282, 0.6216], ["C", "2i", 0.3286, 0.5015, 0.1551], ["C", "2i", 0.3356, 0.3686, 0.0884], ["C", "2i", 0.3931, 0.1974, 0.4337], ["C", "2i", 0.4179, 0.8508, 0.6529], ["C", "2i", 0.5055, 0.7012, 0.4175], ["O", "2i", 0.2086, 0.0571, 0.0151], ["O", "2i", 0.268, 0.1751, 0.4152], ["O", "2i", 0.3832, 0.961, 0.1923], ["O", "2i", 0.4512, 0.3643, 0.6886], ["N", "2i", 0.1199, 0.8837, 0.7205], ["N", "2i", 0.1515, 0.7301, 0.0351], ["N", "2i", 0.1585, 0.9374, 0.8113], ["N", "2i", 0.3244, 0.7566, 0.5051], ["N", "2i", 0.3334, 0.9204, 0.7744], ["N", "2i", 0.3591, 0.2779, 0.549], ["H", "2i", 0.0512, 0.7799, 0.5547], ["H", "2i", 0.0795, 0.3162, 0.6088], ["H", "2i", 0.0983, 0.6472, 0.8941], ["H", "2i", 0.1044, 0.4846, 0.6715], ["H", "2i", 0.1354, 0.8453, 0.3985], ["H", "2i", 0.1825, 0.2657, 0.7325], ["H", "2i", 0.2193, 0.7897, 0.178], ["H", "2i", 0.2323, 0.6118, 0.4307], ["H", "2i", 0.2653, 0.0184, 0.084], ["H", "2i", 0.2534, 0.3208, 0.9396], ["H", "2i", 0.3134, 0.0097, 0.934], ["H", "2i", 0.3379, 0.0404, 0.2665], ["H", "2i", 0.3979, 0.468, 0.2269], ["H", "2i", 0.4058, 0.2278, 0.11], ["H", "2i", 0.4491, 0.8385, 0.2182]], "relaxed_in": "r²SCAN+rVV10", "starting_structure": "a measured one from the Crystallography Open Database"}, "values": {"mean_charges_e": {"Ni": 1.3, "C": 0.58, "O": -1.24, "N": -0.92, "H": 0.23}, "charges_of_unlike_sites_e": {"C1": 0.53, "C2": 0.31, "C3": 0.31, "C4": 0.52, "C5": -0.01, "C6": 1.01, "C7": -0.02, "C8": -0.04, "C9": 1.4, "C10": 0.5, "C11": 1.91, "N1": -0.72, "N2": -1.33, "N3": -0.21, "N4": -1.34, "N5": -0.68, "N6": -1.24, "H1": 0.11, "H2": 0.08, "H3": 0.1, "H4": 0.06, "H5": 0.07, "H6": 0.07, "H7": 0.09, "H8": 0.05, "H9": 0.65, "H10": 0.09, "H11": 0.62, "H12": 0.63, "H13": 0.08, "H14": 0.09, "H15": 0.62}, "mean_basin_volumes_Å3": {"Ni": 8.8, "C": 8.9, "O": 17.4, "N": 12.3, "H": 5.0}}, "ground_state": {"method": "r²SCAN+rVV10", "program": "our DFT code", "energy_above_hull_meV_per_atom": 186, "magnetic_order": "ferromagnetic", "kind_of_order_is_decided_in_this_method": false}, "notes_on_the_results": {"notes": ["The remaining notes are on the crystal's structure and ground state.", "The magnetic order is undecided, since the lowest states are too close to rank with confidence. The spins lie 8.4 Å or more apart and hardly couple, so they would be paramagnetic at all but the lowest temperatures."]}, "run_times": {"this_property": ["Our DFT code, r²SCAN+rVV10 single point with Bader charges, with its SCF unconverged (73 atoms, 80 k-points, spin-polarised): 6.9 min on 16 vCPUs (AMD EPYC).", "Our DFT code, r²SCAN+rVV10 single point with Bader charges (73 atoms, 80 k-points, spin-polarised): 7.2 min on 32 vCPUs (Intel Xeon).", "Together these used 5.7 vCPU-hours."]}}